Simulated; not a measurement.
{"formula": "NiRuIr2", "space_group": "Pmmm", "property": "Bader charges", "method": {"name": "r²SCAN, with Bader's analysis of the density", "program": "our DFT code", "known_error": "In our tests on over 100 crystals, our DFT code's and VASP's mean charges of an element differed by 0.01 e in the median, and by about 0.3 e at most, in perchlorates, where our DFT code's match a calculation with all the electrons."}, "notes": ["A Bader charge is not an oxidation state: in a salt it's usually smaller, and in an alloy it also counts how the atoms share the space.", "Our own script averages the atoms' charges, and gives any maximum of the density on a bond between two like atoms of a non-metal or metalloid to those atoms.", "Electrons between the atoms, as in an electride, count as an atom's unless the density has a maximum there.", "The values leave out spin–orbit coupling."], "caution": "The crystal's structure or ground state is in some doubt; see the notes after the results.", "structure": {"cell": {"a": 2.685, "b": 3.714, "c": 5.289}, "sites": [["Ni", "1a", 0, 0, 0], ["Ru", "1c", 0, 0, 0.5], ["Ir", "2t", 0.5, 0.5, 0.2443]], "relaxed_in": "r²SCAN", "starting_structure": "a calculated one from the Alexandria database"}, "values": {"mean_charges_e": {"Ni": 0.26, "Ru": 0.3, "Ir": -0.28}, "mean_basin_volumes_Å3": {"Ni": 9.8, "Ru": 12.7, "Ir": 15.1}}, "ground_state": {"method": "r²SCAN", "program": "our DFT code", "energy_above_hull_meV_per_atom": 33, "magnetic_order": "antiferromagnetic", "kind_of_order_is_decided_in_this_method": false}, "notes_on_the_results": {"notes": ["The remaining notes are on the crystal's structure and ground state.", "The magnetic order is undecided, since the lowest states are too close to rank with confidence. DFT often gives a metal weak moments that the real one lacks, so this one's may not be real.", "The moments vanish in a run with spin–orbit coupling, so the magnetic order that is given may exist only without it."]}, "run_times": {"this_property": ["Our DFT code, r²SCAN single point with Bader charges (8 atoms, 2,106 k-points, spin-polarised): 66 s on 16 vCPUs (AMD EPYC)."]}}